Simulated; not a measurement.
{"material": "Im-3m W(100) on Cmcm TiSi₂(010)", "family": "joints between two conductors", "design": {"substrate": "TiSi2 Cmcm", "film": "W", "fit": 1}, "method": "One abrupt interface between two stoichiometric slabs in vacuum, at 0 K, with the film strained to the substrate. Indices are on the axes of each space group's standard setting. Each crystal was relaxed beforehand in r²SCAN+rVV10 in VASP. The learned potential PET-MAD ranked its faces and endings, and with D3 chose the arrangement, and but for magnetic metals and some other magnets set the film's thinning and inner displacements and each slab's far face, which DFT holds as they are. r²SCAN+rVV10 in our DFT code (PAW, 480 eV, dipole correction) relaxed up to 6 Å on each side of the interface, and the same atoms of each slab alone, for up to three pairs of endings. The values are those of the pair with the highest work of separation less the cost of its two cuts, which is the potential's less what the bare slabs gain in DFT. That pair's bare substrate is then looked up in a table, made once beforehand, of the slabs that this library's calculations relaxed for the same cut of that face. The lowest in the same cell and on the same k-mesh is taken, unless one on another mesh, or in a smaller cell that tiles this one, is clearly lower. Any with more paired anions is passed over. The table's slab is run as it stands, in this cell and on this k-mesh, and here it's 0.27 J/m² lower than the search's own. So the work of separation, the substrate's bare levels and the contact potential are that slab's. The bare film is the search's own, and may not be its lowest.", "check_against_measurements": {"summary": "The works were compared with published values for 30 pairs. The 6 pairs of solid elements, whose values rest on estimated surface energies, were 0.27 J/m² off (root mean square), but the 24 of a metal on a carbide, nitride or boride, mostly measured as liquid drops and then raised by 28% (the median by which the solid metals' calculated surface energies exceed their liquids' measured surface tensions), were 1.3 J/m² too high on average, and their differences hardly beat predicting none (1.15 against 1.26 J/m²). The work functions of 41 faces, nearly all of elements, were 0.31 eV off, and 0.11 eV too low on average. Works between other compounds, and the distance, are unchecked. About a fifth of the library was added after this comparison: most of its magnets, ordered alloys and semimetals, every crystal of over 24 atoms, and those with Pr, Nd or a noble gas.", "properties": {"work of separation": {"bar": "missed, with an error in a change of 1.18 J/m², against a bar of 0.45 and 1.44 for predicting no change", "least_change_taken_as_resolved": "1.45 J/m²"}, "contact potential": {"bar": "missed, with an error in a change of 0.41 eV, against a bar of 0.30 and 0.82 for predicting no change", "least_change_taken_as_resolved": "0.45 eV"}}}, "warnings": ["Nothing tests how far the two crystals would react in time, or whether this interface could be grown. Other faces, endings or oxygen contents can give very different values."], "caution": "Some of these results are doubtful; see the notes after them.", "substrate": {"formula": "TiSi2", "space_group": "Cmcm", "lattice_lengths_A": [3.522, 13.501, 3.563], "face": "(010)", "cells_in_the_ending": 1, "outer_planes_before_relaxing": "Si₂, Ti at 2.0 Å, Si at 2.6 Å", "on_the_relaxed_bare_face": "each element's outermost atom lies at a depth of 0.0 Å for Si and 2.9 Å for Ti", "bare_work_function_eV": 4.89}, "film": {"formula": "W", "space_group": "Im-3m", "lattice_lengths_A": [3.159, 3.159, 3.159], "face": "(100)", "cells_in_the_ending": 1, "outer_planes_before_relaxing": "W, W at 1.6 Å", "note": "The lattice lengths are the unstrained crystal's, and the bare levels the strained film's.", "bare_work_function_eV": null}, "fit": "5 cells of W(100) on 4 of TiSi₂(010), with [012] along [100], in 50.2 Å² and 88 atoms; the film is strained by +0.9% and −0.3% in the plane and −0.1% along its normal", "values": {"work_of_separation_J_per_m2": null, "shortest_distance_across_A": 2.45, "contact_potential_eV": null}, "standard_errors": {"work_of_separation_J_per_m2": null, "contact_potential_eV": null}, "definitions": {"work_of_separation_J_per_m2": "The energy to part the interface into two relaxed slabs, with the film still strained.", "shortest_distance_across_A": "The shortest distance between an atom of the substrate and one of the film.", "contact_potential_eV": "The film's work function less the substrate's, on the bare faces that join.", "standard_errors": "Rough allowances for tied endings or joined cells, a field in a slab, charge in r²SCAN's bands or a semimetal's gap on the k-mesh. They aren't statistical, and leave out the method's own error."}, "search": ["TiSi₂ ends, before relaxing and in one cell of its face, in Si₂, Ti at 2.0 Å, Si at 2.6 Å"], "other_endings": ["with TiSi₂ ending in Si, Ti at 0.6 Å, Si₂ at 2.6 Å, the search's own cells rank 0.21 J/m² behind in the same DFT, and that pair was taken no further", "with TiSi₂ ending in Ti, Si at 0.6 Å, Si at 2.2 Å, Ti at 2.8 Å, the search's own cells rank 0.33 J/m² behind in the same DFT, and that pair was taken no further", "another pair of endings ties with the first, in this ranking or in the potential's alone, so its values could have come first"], "bonding": "shortest distance across 2.45 Å (W–Si, the film's atom first); contacts within 1.17 times their covalent radii and 0.7 Å of both atoms' shortest: W–Si 39.8 per nm² at 2.45–2.87 Å", "structure": {"cell_A": [[7.045, 0.0, 0.0], [0.0, 7.127, 0.0], [0.0, 0.0, 38.4]], "symbols": "Ti Si Si Ti Si Si Ti Si Si Ti Si Si Ti Si Si Ti Si Si Ti Si Si Ti Si Si Ti Si Si Ti Si Si Ti Si Si Ti Si Si Ti Si Si Ti Si Si Ti Si Si Ti Si Si W W W W W W W W W W W W W W W W W W W W W W W W W W W W W W W W W W W W W W W W", "substrate_atoms": 48, "positions_from_the_learned_potential_A": [[7.04, 0.89, 7.07], [1.76, 2.67, 7.26], [1.76, 0.89, 8.98], [0.0, 2.67, 9.65], [0.0, 0.89, 11.6], [1.76, 2.67, 11.61], [1.76, 0.89, 13.59], [0.02, 2.68, 14.21], [3.51, 0.88, 15.72], [1.8, 2.64, 16.44], [1.86, 0.68, 18.39], [6.66, 2.67, 19.13], [7.04, 4.45, 7.07], [1.76, 6.24, 7.26], [1.76, 4.45, 8.98], [0.0, 6.23, 9.65], [0.0, 4.45, 11.6], [1.76, 6.24, 11.61], [1.76, 4.45, 13.59], [0.01, 6.23, 14.22], [3.47, 4.45, 15.78], [1.73, 6.3, 16.29], [2.24, 4.46, 19.23], [6.99, 6.34, 18.37], [3.52, 0.89, 7.07], [5.28, 2.67, 7.26], [5.28, 0.89, 8.98], [3.52, 2.67, 9.65], [3.52, 0.89, 11.6], [5.28, 2.67, 11.61], [5.28, 0.89, 13.59], [3.51, 2.68, 14.19], [7.02, 0.92, 15.81], [5.27, 2.68, 16.34], [5.18, 0.82, 18.15], [3.54, 2.61, 18.35], [3.52, 4.45, 7.07], [5.28, 6.24, 7.26], [5.28, 4.45, 8.98], [3.52, 6.23, 9.65], [3.52, 4.45, 11.6], [5.28, 6.24, 11.61], [5.28, 4.45, 13.59], [3.51, 6.22, 14.16], [0.05, 4.42, 15.86], [5.29, 6.18, 16.28], [5.43, 4.48, 18.29], [3.54, 6.16, 18.09], [2.38, 4.3, 31.33], [4.49, 3.59, 29.94], [2.38, 4.3, 28.29], [4.49, 3.59, 26.75], [2.37, 4.3, 25.15], [4.49, 3.58, 23.6], [2.37, 4.32, 22.01], [3.06, 6.5, 20.51], [3.79, 1.45, 31.33], [5.9, 0.74, 29.94], [3.79, 1.45, 28.29], [5.9, 0.73, 26.75], [3.79, 1.45, 25.16], [5.9, 0.73, 23.61], [3.81, 1.45, 22.02], [4.48, 3.59, 20.48], [6.61, 2.87, 31.33], [1.68, 2.16, 29.94], [6.6, 2.87, 28.29], [1.67, 2.16, 26.75], [6.61, 2.87, 25.16], [1.67, 2.16, 23.58], [6.61, 2.85, 22.01], [0.15, 4.95, 20.42], [0.97, 0.02, 31.33], [3.08, 6.44, 29.94], [0.97, 0.02, 28.29], [3.08, 6.44, 26.75], [0.97, 0.02, 25.16], [3.08, 6.44, 23.61], [0.98, 0.02, 22.02], [1.73, 2.18, 20.36], [5.2, 5.72, 31.33], [0.27, 5.01, 29.94], [5.2, 5.72, 28.29], [0.26, 5.01, 26.75], [5.19, 5.72, 25.16], [0.26, 5.0, 23.59], [5.18, 5.73, 22.02], [5.99, 0.68, 20.49]], "relaxed_positions_A": [[7.04, 0.89, 7.07], [1.76, 2.67, 7.26], [1.76, 0.89, 8.98], [0.0, 2.67, 9.65], [0.0, 0.89, 11.6], [1.76, 2.67, 11.61], [1.76, 0.89, 13.59], [0.02, 2.68, 14.2], [3.52, 0.89, 15.7], [1.8, 2.63, 16.38], [1.87, 0.68, 18.44], [6.62, 2.67, 19.17], [7.04, 4.45, 7.07], [1.76, 6.24, 7.26], [1.76, 4.45, 8.98], [0.0, 6.23, 9.65], [0.0, 4.45, 11.6], [1.76, 6.24, 11.61], [1.76, 4.45, 13.59], [0.01, 6.23, 14.21], [3.48, 4.45, 15.74], [1.74, 6.3, 16.3], [2.17, 4.46, 19.23], [6.97, 6.37, 18.4], [3.52, 0.89, 7.07], [5.28, 2.67, 7.26], [5.28, 0.89, 8.98], [3.52, 2.67, 9.65], [3.52, 0.89, 11.6], [5.28, 2.67, 11.61], [5.28, 0.89, 13.59], [3.52, 2.68, 14.15], [7.02, 0.92, 15.78], [5.27, 2.68, 16.34], [5.16, 0.84, 18.17], [3.48, 2.61, 18.37], [3.52, 4.45, 7.07], [5.28, 6.24, 7.26], [5.28, 4.45, 8.98], [3.52, 6.23, 9.65], [3.52, 4.45, 11.6], [5.28, 6.24, 11.61], [5.28, 4.45, 13.59], [3.52, 6.23, 14.14], [0.05, 4.43, 15.84], [5.27, 6.19, 16.29], [5.47, 4.49, 18.31], [3.54, 6.12, 18.12], [2.35, 4.3, 31.36], [4.46, 3.59, 29.98], [2.34, 4.3, 28.33], [4.45, 3.59, 26.79], [2.33, 4.3, 25.19], [4.45, 3.59, 23.64], [2.33, 4.31, 22.03], [3.02, 6.5, 20.54], [3.75, 1.45, 31.36], [5.86, 0.74, 29.98], [3.75, 1.45, 28.33], [5.86, 0.74, 26.79], [3.75, 1.46, 25.19], [5.86, 0.73, 23.65], [3.77, 1.46, 22.04], [4.43, 3.61, 20.5], [6.57, 2.88, 31.36], [1.64, 2.17, 29.98], [6.57, 2.88, 28.33], [1.63, 2.17, 26.79], [6.57, 2.88, 25.19], [1.64, 2.17, 23.62], [6.56, 2.86, 22.03], [0.1, 4.96, 20.45], [0.94, 0.03, 31.36], [3.05, 6.44, 29.98], [0.93, 0.03, 28.33], [3.04, 6.44, 26.79], [0.93, 0.03, 25.19], [3.04, 6.44, 23.65], [0.94, 0.02, 22.04], [1.69, 2.17, 20.41], [5.16, 5.73, 31.36], [0.23, 5.02, 29.98], [5.16, 5.73, 28.33], [0.23, 5.02, 26.79], [5.15, 5.73, 25.19], [0.22, 5.01, 23.62], [5.13, 5.74, 22.04], [5.93, 0.68, 20.51]], "largest_force_eV_per_A": 0.021}, "notes_on_the_results": {"warnings": ["Alone, the slab of TiSi₂ has rearranged, moving an atom of Si by 2.1 Å. Its bare levels are that slab's, and the work is measured against it.", "The method joins the film to the table's slab again only where under 0.5 J/m² of work is left, so this joined cell is the search's own, and may not be the lowest. A lower one would have a higher work, and could have another line-up and dipole.", "The comparison with measurements had each search's own bare slabs and joined cell, so it doesn't test a work that is found this way."], "why_null": "Values of bare_work_function_eV, work_of_separation_J_per_m2 and contact_potential_eV that aren't known to be sound are left out."}, "run_times": ["structure search with the learned potential PET-MAD and D3 (88 atoms): 114 s on 16 vCPUs (Intel Xeon).", "r²SCAN+rVV10 relaxation of a slab in our DFT code, 7 runs (40 to 88 atoms): 25 to 138 s each on 16 vCPUs (AMD EPYC).", "r²SCAN+rVV10 single point of a slab in our DFT code, 7 runs (40 to 88 atoms): 26 to 190 s each on 16 vCPUs (AMD EPYC, Intel Xeon).", "r²SCAN+rVV10 single point of the table's slab in our DFT code (48 atoms): 65 s on 16 vCPUs (Intel Xeon)."]}